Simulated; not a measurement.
{"formula": "AuGa5Te8", "space_group": "P-42m", "property": "spin–orbit splittings at the band edges", "method": {"name": "r²SCAN with spin–orbit coupling", "program": "dft", "known_error": "In our tests on 11 semiconductors with no atom heavier than tellurium, r²SCAN's split-off energies were typically 5% under the measured ones (in Carrier and Wei, arXiv:cond-mat/0403409), while its gaps are usually too narrow, and its spin splittings have had only one test against measurement (Sakano et al., arXiv:1205.3005)."}, "notes": ["The bands, and so the gap, were made self-consistent with spin–orbit coupling, with no atom moved.", "The remaining notes are on the crystal's structure and ground state.", "Without spin–orbit coupling, a narrow gap in r²SCAN+rVV10 of a compound of Sb, Te, Hg or Tl can be too wide as well as too narrow.", "With spin–orbit coupling a gap in r²SCAN+rVV10 is usually too narrow, so it needn't be nearer the real one than the gap without."], "caution": "Some of these results are doubtful; see the notes after them.", "values": {"r²SCAN_gap_without_the_coupling_eV": 0.55, "r²SCAN_gap_with_the_coupling_eV": 0.43, "valence_top_at": "Γ", "conduction_bottom_at": "Γ", "valence_spin_splitting_meV": 0, "valence_spin_splitting_coefficient_α_eV_Å": 0.09, "conduction_spin_splitting_meV": 9, "conduction_spin_splitting_coefficient_α_eV_Å": 0.43}, "structure": {"cell": {"a": 5.917, "c": 12.151}, "sites": [["Au", "1a", 0, 0, 0], ["Ga", "1b", 0.5, 0.5, 0.5], ["Ga", "4m", 0, 0.5, 0.2492], ["Te", "4n", 0.23, 0.23, 0.3867], ["Te", "4n", 0.2715, 0.2715, 0.8783]], "relaxed_in": "r²SCAN+rVV10", "starting_structure": "a guess, made by putting other elements into a structure that a learned potential had relaxed, and scaling its cell"}, "ground_state": {"method": "r²SCAN+rVV10", "program": "dft", "energy_above_hull_meV_per_atom": 9, "magnetic_order": "none"}, "notes_on_the_results": {"notes": ["r²SCAN's gap with the coupling, 0.43 eV, is well under HSE06's with spin–orbit coupling, 0.73, which can make the spin splittings many times too large.", "Without the coupling, the conduction edge at Γ has three levels within 219 meV. With it, the second pair of levels there lies 88 meV higher than the first, and the third 213 meV higher. The closest fit to one threefold level has a split-off energy of under 1 meV. That doesn't count as a value, since the fit misses one of the levels by 5.9 meV.", "Without the coupling, the valence edge isn't a threefold level that lies clear of the other bands, so it gets no split-off energy.", "Spins at the valence edge: the band's two branches lie within 1 meV of each other. Near Γ they part by 2αk, with a linear coefficient α of 0.09 eV Å across [0 0 1] and next to nothing along it. The two branches carry next to no spin.", "Spins at the conduction edge: the band's two branches lie 9.5 meV apart. The edge lies 0.011 Å⁻¹ from Γ, where time reversal makes them meet, and under 1 meV lower than the band there. Near Γ they part by 2αk, with a linear coefficient α of 0.43 eV Å across [0 0 1] and next to nothing along it. The spins turn the opposite way to k as k goes round the point, in Dresselhaus's pattern. Their component along any one axis makes up at most 50% of their squared length, with each direction of k weighted by its splitting squared. Rashba's pattern makes up 0% of the spins' squared length, with the same weights.", "The remaining notes are on the crystal's structure and ground state.", "Another structure of this formula, one built by analogy with a form of AgIn₅Te₈, in space group C2, lies 5 meV per atom below the crystal."]}, "run_times": {"this_property": ["r²SCAN single point, 2 runs (14 atoms): 15 s (32 k-points) and 23 s (100 k-points) on 4 vCPUs (AMD EPYC).", "r²SCAN single point with band energies (14 atoms, 64 k-points, bands at 59 k-points): 20 s on 16 vCPUs (AMD EPYC).", "r²SCAN single point with band energies (14 atoms, 64 k-points, bands at 24 k-points): 33 s on 4 vCPUs (AMD EPYC).", "r²SCAN+SOC single point with band energies (14 atoms, 75 k-points, with a search for the band edges over many further k-points): 96 s on 16 vCPUs (AMD EPYC).", "Together these used 36 vCPU-minutes."]}}